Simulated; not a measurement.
{"formula": "Mg14CoCrO16", "space_group": "P4/mmm", "property": "plasma frequency and Fermi velocity", "method": {"name": "r²SCAN+U (U = 2.3 eV on Co and 1 eV on Cr)", "program": "The DFT code and BoltzTraP2 26.3.1", "known_error": "In our tests on 28 metals, its plasma frequencies missed the measured ones by 13% in the median and were mostly too high, most of all in the magnets Fe and FeSn, at 1.7 and 2.6 times the measured."}, "notes": ["BoltzTraP2 interpolated the bands from 301 irreducible k-points. The sums over the Fermi surface are at 300 K, without spin–orbit coupling. The plasma frequency is Drude's, unscreened. All electrons are taken to have one mean free path λ, which isn't calculated. Correlations that make electrons heavier are left out.", "These figures depend on the U, and this method can leave a real Mott insulator metallic.", "These are the figures of the magnetic order that is given, and can change much with that order.", "The remaining notes are on the crystal's structure and ground state.", "r²SCAN+U can choose the wrong magnetic order, or give one to a crystal that really has none."], "caution": "Some of these results are doubtful; see the notes after them.", "structure": {"cell": {"a": 8.42, "c": 4.224}, "sites": [["Mg", "2e", 0, 0.5, 0.5], ["Mg", "4k", 0.2462, 0.2462, 0.5], ["Mg", "4l", 0.2474, 0, 0], ["Mg", "4n", 0.2481, 0.5, 0], ["Co", "1b", 0, 0, 0.5], ["Cr", "1d", 0.5, 0.5, 0.5], ["O", "1a", 0, 0, 0], ["O", "1c", 0.5, 0.5, 0], ["O", "2f", 0, 0.5, 0], ["O", "4j", 0.2505, 0.2505, 0], ["O", "4m", 0.2607, 0, 0.5], ["O", "4o", 0.2558, 0.5, 0.5]], "relaxed_in": "r²SCAN+U (U = 2.3 eV on Co and 1 eV on Cr)", "starting_structure": "a calculated one from the Materials Project"}, "values": {"plasma_frequency_eV": 1.24, "rms_fermi_velocity_1e5_m_per_s": 3.55, "resistivity_times_mean_free_path_1e-16_ohm_m2": 137, "lowest_plasma_frequency_eV": 0.03, "highest_plasma_frequency_eV": 2.15, "resistivity_times_mean_free_path_along_best_axis_1e-16_ohm_m2": 45.8, "resistivity_times_mean_free_path_along_worst_axis_1e-16_ohm_m2": null, "spin_polarisation_of_current_percent": 57}, "ground_state": {"method": "r²SCAN+U", "program": "dft", "energy_above_hull_meV_per_atom": 58, "magnetic_order": "ferromagnetic", "kind_of_order_is_decided_in_this_method": false}, "notes_on_the_results": {"notes": ["The plasma frequency is 0.03 eV in the ab plane and 2.15 along c, with a root mean square of 1.24.", "The resistivity times λ is over 100000 × 10⁻¹⁶ Ω m² in the ab plane and 45.8 along c, with a harmonic mean of 137. A product of over 999 isn't given as a value, since it is only rough, and the k-mesh's noise can make it far too low.", "The mean plasma frequency is 1.10 eV for the majority spin and 0.58 eV for the minority spin, which add in squares. In these sums the two spins have 0.01 and 0.03 states per eV and atom, with root-mean-square velocities of 6.79 and 1.85 × 10⁵ m/s. With one relaxation time, the current's spin polarisation is 57%, in favour of the majority spin.", "A plasma frequency under 0.2 eV may be mostly the k-mesh's noise.", "Its free electrons move almost only along one direction. Such a metal often opens a gap by a Peierls distortion, which needs a larger cell or less symmetry than the relaxation allows.", "The remaining notes are on the crystal's structure and ground state.", "The lowest calculated mixture of competing phases rests on the fitted energy of Co, with which that metal's compounds are usually off by 0.1 eV for each of its atoms, and seldom by over 0.3. Alloys and other metal-rich compounds of Co are left out in r²SCAN+U, and one of them might lower the mixture.", "The magnetic order is undecided, since the lowest states are too close to rank with confidence.", "The ground state's Fermi level lies about 1.1 eV below a gap of about 0.4 eV, with 2 holes between them for every 32 atoms.", "The crystal comes out as a metal with its U, which suits insulators: a U favours moments, and an order of charges or orbitals that would open a gap can be missed."]}, "run_times": {"this_property": ["r²SCAN+U single point with band energies, 5 runs (32 atoms, 768 k-points, spin-polarised): from 57 s (bands at 52 k-points) to 3.0 min (bands at 301 k-points) on 16 vCPUs (AMD EPYC), summing to 9.6 min.", "BoltzTraP2, band interpolation and Boltzmann transport, 3 runs (32 atoms, 2 bands): from 3 s (52 irreducible k-points) to 4 s (301 irreducible k-points) on 4 vCPUs (Intel Xeon), summing to 11 s.", "Together these used 2.6 vCPU-hours."]}}